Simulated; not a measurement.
{"formula": "Ir2AuZn4", "space_group": "Cmmm", "property": "Mössbauer parameters", "of": {"nucleus": "193Ir"}, "method": {"name": "r²SCAN", "program": "dft", "known_error": "These runs use's own PAW data, which differ from the ground state's."}, "notes": ["Spin–orbit coupling is left out, which can move the gradients at and beside Ir and Au. In our tests it moved some heavy elements' by next to nothing, and Bi's in Bi₂Se₃ by over half."], "structure": {"cell": {"a": 5.899, "b": 8.574, "c": 4.244}, "sites": [["Ir", "4i", 0, 0.2667, 0], ["Au", "2c", 0.5, 0, 0.5], ["Zn", "4f", 0.25, 0.25, 0.5], ["Zn", "4g", 0.2116, 0, 0]], "relaxed_in": "r²SCAN", "starting_structure": "a guess, made by putting other elements into another crystal's structure, and relaxing or resizing it with learned potentials"}, "values": {"sites": {"Ir": {"isomer_shift_mm_per_s": -0.91, "quadrupole_splitting_mm_per_s": -2.66, "Vzz_1e21_V_per_m2": -17.3, "asymmetry": 0.06, "Vzz_axis": "along a"}}}, "ground_state": {"method": "r²SCAN", "program": "dft", "energy_above_hull_meV_per_atom": 0, "magnetic_order": "none"}, "notes_on_the_results": {"notes": ["The parameters are for atoms at rest. Velocities are for the γ ray of 73 keV. The splitting has the sign of eQVzz, for the ground level's tabulated quadrupole moment Q of +751 mb (Stone, IAEA, INDC(NDS)-0833, 2021).", "By Löwdin's projections in the DFT code, Ir's d orbitals hold 8.56 electrons, and dxy + dx²−y² − (dxz + dyz)/2 − dz² is +0.12, with z along the axis of Vzz. These counts move charge from anions to cations, so they compare only between sites with like neighbours, and to about 0.03 electron. A positive imbalance makes Vzz more positive, but uneven p orbitals, which aren't counted, often outweigh it.", "The isomer shift is against Ir metal, from the density at the nucleus by a straight line that is fitted to the measured shifts of 7 sites. So few sites make the known error itself unsure, and five of them are complex ions, which we calculated in salts of our own choice."]}, "run_times": {"this_property": ["r²SCAN single point with electric field gradients (7 atoms, 3,920 k-points): 2.2 min on 4 vCPUs (Intel Xeon).", "r²SCAN single point with electric field gradients on a coarser k-mesh as a check (7 atoms, 1,728 k-points): 53 s on 4 vCPUs (Intel Xeon).", "r²SCAN single point (7 atoms, 768 k-points): 25 s on 4 vCPUs (AMD EPYC).", "Together these used 14 vCPU-minutes."]}}